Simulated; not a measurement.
{"formula": "Cd3Se2S", "space_group": "Cc", "property": "surface energy and band edges", "of": {"face": "(0 0 1)", "terminations": ["2 Cd, with Se2S at 0.84 Å beneath it as cut", "Cd, with Se2S at 2.55 Å beneath it as cut"]}, "method": {"name": "r²SCAN+rVV10 on a slab, with HSE06 for the band edges that are marked so", "program": "dft", "known_error": "We haven't tested such a face's values against measurement."}, "notes": ["The surface stress is rough: in our test on one face of a metal, it went from 0.8 to 1.9 N/m with the mesh and the thickness.", "The cut parts a slightly buckled plane of atoms, and a face that ends in the whole plane can have very different values.", "The cut breaks 8.5 Cd–Se (2.64 Å) and 2.1 Cd–S (2.54 Å) bonds per nm², for the two new faces together.", "The slab's two sides differ, so its energy and stress are their means, and any pair of numbers is in the order of the terminations.", "The slab is bare and stoichiometric. A learned potential (PET-OMat) chose its cut and starting positions, from which r²SCAN+rVV10 relaxed it, with its middle held. A reconstruction may have been missed.", "The remaining notes are on the crystal's structure and ground state.", "The gap in r²SCAN+rVV10 is typically 20 to 30% too narrow, by our tests."], "caution": "Some of these results are doubtful; see the notes after them.", "structure": {"cell": {"a": 7.366, "b": 12.766, "c": 7.362, "beta": 109.42}, "sites": [["Cd", "4a", 0, 0.0779, 0], ["Cd", "4a", 0.0025, 0.2439, 0.5121], ["Cd", "4a", 0.0154, 0.4163, 0.0131], ["Se", "4a", 0.3802, 0.084, 0.1332], ["Se", "4a", 0.3814, 0.2524, 0.6327], ["S", "4a", 0.3809, 0.4185, 0.1338]], "relaxed_in": "r²SCAN+rVV10", "starting_structure": "a calculated one from the Alexandria database", "slab": {"atoms": 36, "thickness_A": 20.8, "surface_cell": {"a": 7.37, "b": 7.37, "gamma": 60.0}}}, "values": {"mean_surface_energy_J_per_m2": 0.79, "ionisation_energy_eV": null, "electron_affinity_eV": null, "mean_tensile_surface_stress_averaged_over_directions_N_per_m": 0.5, "outer_atoms_move_out_from_slab_middle_A": [{"Cd": -0.75}, {"Cd": -1.3}]}, "ground_state": {"method": "r²SCAN+rVV10", "program": "dft", "energy_above_hull_meV_per_atom": 3, "magnetic_order": "none"}, "notes_on_the_results": {"notes": ["Once relaxed, the slab seems to have an electric field inside, which tilts its levels from one face to the other. So its levels are unreliable, and aren't given as values.", "Relaxing forms new Cd–Se bonds of 2.66 Å in place of severed ones.", "It moves Cd atoms by up to 2.6 Å, so the values are of a face that has rearranged, and may no longer end as it was cut.", "The slab has no gap, because its faces have states of their own or charge passes between them. Moments or a larger reconstruction could open a gap and lower the energy.", "Another cut of this face, which the learned potential puts about as low or lower, wasn't calculated to the end or failed a check."]}, "run_times": {"this_property": ["The learned potential PET-OMat, first guess at the structure, which DFT may not use (12 atoms): 11 s on 4 vCPUs (AMD EPYC).", "The learned potential PET-OMat, screening and relaxations of candidate slabs, 3 runs (at most 128 atoms): from 39 s (1 face) to 3.6 min (15 faces) on 16 vCPUs (Intel Xeon), summing to 5.4 min.", "r²SCAN+rVV10 single point, 18 runs: from 16 s (24 atoms, 9 k-points, cell with vacuum) to 6.9 min (72 atoms, 40 k-points, cell with vacuum) on 16 vCPUs (AMD EPYC), summing to 29 min.", "r²SCAN+rVV10 single point, 6 runs: from 17 s (12 atoms, 36 k-points) to 40 s (24 atoms, 9 k-points, cell with vacuum) on 4 vCPUs (AMD EPYC), summing to 3.0 min.", "r²SCAN+rVV10 relaxation in a fixed cell, 9 runs (cell with vacuum): from 34 s (24 atoms, 9 k-points, 5 steps) to 2.5 min (96 atoms, 4 k-points, 4 steps) on 16 vCPUs, summing to 12 min.", "r²SCAN+rVV10 single point with band energies, 3 runs (cell with vacuum): from 80 s (36 atoms, 9 k-points, bands at 20 k-points) to 6.5 min (96 atoms, 4 k-points, bands at 14 k-points) on 16 vCPUs, summing to 10 min.", "r²SCAN+rVV10 single point with band energies, 2 runs (12 atoms, bands at 1 k-point): 21 s (3×3×3 k-mesh) and 36 s (60 k-points) on 4 vCPUs (AMD EPYC).", "HSE06 single point with band energies (12 atoms, 60 k-points, bands at 1 k-point): 47 s on 16 vCPUs (AMD EPYC).", "HSE06 single point, 4 runs (cell with vacuum): from 5.3 min (24 atoms, 4 k-points) to 13 min (24 atoms, 9 k-points) on 16 vCPUs (AMD EPYC), summing to 30 min.", "Together these used 23 vCPU-hours.", "These runs were for 5 cuts of its faces together."]}}